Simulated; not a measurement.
{"formula": "CaMgCu2Si2", "space_group": "P-3m1", "property": "plasma frequency and Fermi velocity", "method": {"name": "r²SCAN", "program": "The DFT code and BoltzTraP2 26.3.1", "known_error": "In our tests on 28 metals, its plasma frequencies missed the measured ones by 13% in the median and were mostly too high, most of all in the magnets Fe and FeSn, at 1.7 and 2.6 times the measured."}, "notes": ["BoltzTraP2 interpolated the bands from 244 irreducible k-points. The sums over the Fermi surface are at 300 K, without spin–orbit coupling. The plasma frequency is Drude's, unscreened. All electrons are taken to have one mean free path λ, which isn't calculated. Correlations that make electrons heavier are left out."], "structure": {"cell": {"a": 4.128, "c": 6.914}, "sites": [["Ca", "1a", 0, 0, 0], ["Mg", "1b", 0, 0, 0.5], ["Cu", "2d", "1/3", "2/3", 0.3178], ["Si", "2d", "1/3", "2/3", 0.7143]], "relaxed_in": "r²SCAN", "starting_structure": "a calculated one from the Alexandria database"}, "values": {"plasma_frequency_eV": 4.81, "rms_fermi_velocity_1e5_m_per_s": 6.88, "resistivity_times_mean_free_path_1e-16_ohm_m2": 15.2, "lowest_plasma_frequency_eV": 4.33, "highest_plasma_frequency_eV": 5.04, "resistivity_times_mean_free_path_along_best_axis_1e-16_ohm_m2": 14.2, "resistivity_times_mean_free_path_along_worst_axis_1e-16_ohm_m2": 17.6}, "ground_state": {"method": "r²SCAN", "program": "dft", "energy_above_hull_meV_per_atom": 85, "magnetic_order": "none"}, "notes_on_the_results": {"notes": ["The plasma frequency is 5.04 eV in the ab plane and 4.33 along c, with a root mean square of 4.81. On their own k-mesh, these sums have 0.32 states per eV and atom at the Fermi level.", "The resistivity times λ is 14.2 × 10⁻¹⁶ Ω m² in the ab plane and 17.6 along c, with a harmonic mean of 15.2."]}, "run_times": {"this_property": ["r²SCAN single point with band energies, 3 runs (6 atoms, 450 k-points): from 13 s (bands at 94 k-points) to 25 s (bands at 320 k-points) on 4 vCPUs (AMD EPYC), summing to 58 s.", "BoltzTraP2, band interpolation and Boltzmann transport, 2 runs (6 atoms, 5 bands): 13 s (244 irreducible k-points) and 16 s (94 irreducible k-points) on 4 vCPUs (AMD EPYC).", "Together these used 5.8 vCPU-minutes."]}}